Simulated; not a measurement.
{"formula": "RbRuAsO6", "space_group": "P312", "property": "orbital make-up of the electronic states", "method": {"name": "r²SCAN, with Löwdin's projections of the states", "program": "our DFT code", "known_error": "In our tests on 61 crystals, our DFT code and VASP agreed within 0.05 eV on a centre and 1 point on a share nine times in ten, but another choice of orbitals often changes a share by 10 to 60% of itself, and typically moves a centre by 0.1 eV, or by 0.3 for an early metal's d and 0.7 for a metal's p."}, "notes": ["Our DFT code projects the states on free atoms' orbitals, made orthogonal by Löwdin's method, and our own script averages over energy, so counts and shares are approximate.", "A shell's centre is the mean energy of the middle 80% of its filled states, over all its element's atoms, and its marks are the means around their 10% and 90% points. Its count includes its share of the bonds, so a formally empty shell has one too.", "What a shell has below the lowest energy that is counted, as in the 2s bands of N, O and F, is left out, so its count can be short.", "Energies are from the valence-band top, and states are counted down to −12 eV, or −17 for Rb 4p and As 4s. A shell may have gaps between its marks, so its centre is a mean and needn't be a level. Weight in a distant band can pull a mark far out, and the centre too.", "The shares of the highest filled and the lowest empty state are means over any states that are degenerate with them. Those within 0.3 eV can differ, since a flatter band nearby can outweigh that state.", "The rest of the states lies in shells that aren't named, such as most elements' outer s, or in no orbital, as between the atoms. Most metals' empty p shells aren't projected on, so their neighbours' counts and shares take in part of that weight.", "These states are calculated without spin–orbit coupling, which would split Rb 4p."], "caution": "The crystal's structure or ground state is in some doubt; see the notes after the results.", "structure": {"cell": {"a": 5.075, "c": 6.185}, "sites": [["Rb", "1a", 0, 0, 0], ["Ru", "1d", "1/3", "2/3", 0.5], ["As", "1f", "2/3", "1/3", 0.5], ["O", "6l", 0.4263, 0.0072, 0.6778]], "relaxed_in": "r²SCAN", "starting_structure": "a calculated one from the Alexandria database"}, "values": {"filled_shells": {"Rb 4p": {"electrons_per_atom": 6.0, "centre_eV": -8.97, "lower_mark_eV": -9.0, "upper_mark_eV": -8.7}, "Ru 4d": {"electrons_per_atom": 5.5, "centre_eV": -4.67, "lower_mark_eV": -7.1, "upper_mark_eV": -0.3}, "As 4s": {"electrons_per_atom": 0.7, "centre_eV": -9.57, "lower_mark_eV": -10.4, "upper_mark_eV": -3.8}, "As 4p": {"electrons_per_atom": 1.1, "centre_eV": -6.01, "lower_mark_eV": -7.5, "upper_mark_eV": -3.0}, "O 2p": {"electrons_per_atom": 4.8, "centre_eV": -3.5, "lower_mark_eV": -6.9, "upper_mark_eV": -1.6}}, "shares_within_0.3_eV_of_the_valence_band_top_percent": {"Ru 4d": 53, "O 2p": 41, "As 4p": 2, "As 4s": 1, "the rest": 3}, "shares_within_0.3_eV_of_the_conduction_band_bottom_percent": {"Ru 4d": 48, "O 2p": 47, "As 4p": 1, "the rest": 4}, "shares_of_the_highest_filled_state_percent": {"Ru 4d": 54, "O 2p": 42, "As 4p": 2, "the rest": 2}, "shares_of_the_lowest_empty_state_percent": {"Ru 4d": 53, "O 2p": 41, "the rest": 6}}, "ground_state": {"method": "r²SCAN", "program": "our DFT code", "energy_above_hull_meV_per_atom": 62, "magnetic_order": "none"}, "notes_on_the_results": {"notes": ["The highest energy at which Rb 4p holds most of the states is −8.84 eV, and the next band begins 1.25 eV above that.", "The remaining notes are on the crystal's structure and ground state.", "Started from a learned potential's guess instead, DFT relaxes the crystal into another form, with space group C2 and 15.40 Å³ per atom, which is 5 meV per atom lower, and which the energy above the hull doesn't count.", "In r²SCAN, a gap as narrow as this crystal's is often half the real one, or less."]}, "run_times": {"this_property": ["Our DFT code, r²SCAN single point with density of states (9 atoms, 245 k-points, 1,521-point k-mesh for the density of states): 7 s on 16 vCPUs (AMD EPYC)."]}}